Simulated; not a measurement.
{"formula": "Ca3UO6", "space_group": "P2_1/c", "property": "large polarons", "method": {"name": "r²SCAN, by Fröhlich's model and Feynman's solution of it, from the band masses, the Born charges and the vibrations at Γ", "program": "dft", "known_error": "In our tests on six simple semiconductors and halides, the electrons' coupling lay within 20% of the value that follows from measurements in five (listed by Devreese, arXiv:cond-mat/0004497) and was half of it in CuCl (whose measured phonon we took from memory), and holes, edges of d or f bands and compounds of Pb, Bi or Po weren't tested."}, "notes": ["Spin–orbit coupling is left out. Where an edge is made of the levels of U, other than s levels, it can change that carrier's mass severalfold, and the other values change with the mass.", "Masses are in electron masses, at the polar phonons' energy from each band edge, and α is the Fröhlich coupling. The model leaves out short-range forces, which can trap a carrier whatever its α.", "Here k is in the reciprocal vectors of the cell that is given.", "The remaining notes are on the crystal's structure and ground state.", "A real form can lie above another if it is made at high pressure or temperature. DFT can also misrank two forms, as r²SCAN puts rutile above anatase, and hcp Co above bcc.", "Where empty 5f levels set the gap, that in r²SCAN can be far narrower than a hybrid functional's, and we haven't tested it against measurement.", "With spin–orbit coupling a gap in r²SCAN is usually too narrow, so it needn't be nearer the real one than the gap without."], "caution": "Some of these results are doubtful; see the notes after them.", "structure": {"cell": {"a": 5.713, "b": 5.954, "c": 10.013, "beta": 123.97}, "sites": [["Ca", "2a", 0, 0, 0], ["Ca", "4e", 0.224, 0.0541, 0.7409], ["U", "2d", 0.5, 0, 0.5], ["O", "4e", 0.1482, 0.1786, 0.4444], ["O", "4e", 0.2398, 0.7145, 0.4172], ["O", "4e", 0.3979, 0.0705, 0.2677]], "relaxed_in": "r²SCAN", "starting_structure": "a calculated one from the Materials Project"}, "values": {"electron_frohlich_coupling": null, "electron_polaron_binding_meV": null, "electron_polaron_mass_m_e": null, "hole_frohlich_coupling": 5.76, "hole_polaron_binding_meV": null, "hole_polaron_mass_m_e": null, "mean_longitudinal_polar_phonon_meV": 51}, "ground_state": {"method": "r²SCAN", "program": "dft", "energy_above_hull_meV_per_atom": 25, "magnetic_order": "none"}, "notes_on_the_results": {"notes": ["ε∞ is 3.87 and ε₀ is 20.5, and 1/ε∞ − 1/ε₀, as a mean over directions, is 0.205. The longitudinal polar modes that screen most lie between 17 and 86 meV. One mean stands for them only roughly.", "Electrons, at the zone-boundary point k = (0.5, 0, 0): their bands are flat in some direction, so they have no mass, and the model doesn't apply.", "Holes, at Γ: the conductivity mass is 2.2, and α uses ⟨√m⟩² = 2.5. Summed over the polar modes, α is 5.76, and with a mean phonon of 51 meV the length √(ħ/2mω) is 5.4 Å. The polaron is bound by 326 meV, and its mass is 25. With the band's anisotropy, the coupling is taken to add to the polaron's mass as α = 6.69 would in a round band. By direction and band, the masses run from about 1.4 to 8.4 or more, so one mass stands for them only roughly. The polaron's binding and mass count as no value, since so strongly coupled a carrier may well trap itself and hop, which a large polaron's model doesn't describe. Another valley at the zone-boundary point k = (0.5, 0.5, −0.5), 0.11 eV further from the gap, is left out.", "The remaining notes are on the crystal's structure and ground state.", "The crystal lies 25 meV per atom above another structure of this formula, one from the Materials Project in space group R-3."]}, "run_times": {"this_property": ["r²SCAN DFPT Γ-point phonons, permittivity and Born charges with their ground state (20 atoms, 60 k-points, 96-point k-mesh for the field's response in a reduced basis): 20 min on 16 vCPUs (Intel Xeon).", "r²SCAN single point with band energies, 2 runs (20 atoms, 36 k-points, bands at 105 k-points): 19 to 26 s each on 16 vCPUs (Intel Xeon).", "r²SCAN single point with band energies, 3 runs (20 atoms, 36 k-points): from 11 s to 24 s (both of those: bands at 20 k-points) on 4 vCPUs (Intel Xeon), summing to 55 s.", "Together these used 5.5 vCPU-hours."]}}